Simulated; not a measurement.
{"formula": "KGe2N3", "space_group": "Cmc2_1", "property": "relaxed structure and formation energy", "method": {"name": "r²SCAN", "program": "dft", "known_error": "On compounds other than oxides and halides in our tests, it missed measured formation enthalpies by 0.06 eV per atom and volumes by 1.6% on average. Its competing phases and elements may have used any of our builds. Put on one zero, their energies agreed within 0.13 meV per atom in nine of ten, but about one magnetic run in fifty ended in another state."}, "notes": ["A learned potential took the relaxation's first steps, and DFT finished it. No distortion of lower symmetry was looked for, except any that an order of spins or orbitals brings, so the crystal may be unstable against one.", "The hull is built from a list of measured and predicted phases of these elements, in the same method. Most of those were relaxed by a learned potential and then loosely by DFT, which in a few left the potential's cell as it was.", "A label such as N1 counts that element's sites, in the structure's order.", "The formation energy is relative to bcc K, diamond Ge and N₂ molecules.", "Our list of phases has no other structure of this formula, so none was compared.", "The relaxed crystal is itself among the listed phases, one from the Materials Project.", "One of its competing phases is an azide, and r²SCAN makes azides too stable beside N₂. In our tests without dispersion, 11 metal azides all came out below their measured formation enthalpies (Gray and Waddington, 1956, Proc. R. Soc. Lond. A 235, 106), by 0.5 to 1.1 eV for each N₃ group. So an azide can seem stable though the real one would release energy by giving off N₂.", "The gap in r²SCAN is typically 20 to 30% too narrow, by our tests."], "structure": {"cell": {"a": 9.997, "b": 5.954, "c": 5.262}, "sites": [["K", "4a", 0, 0.1541, 0], ["Ge", "8b", 0.1735, 0.3565, 0.48], ["N", "4a", 0, 0.2991, 0.5128], ["N", "8b", 0.2359, 0.3821, 0.144]], "relaxed_in": "r²SCAN", "before_relaxation": {"source": "a calculated one from the Materials Project", "space_group": "Cmc2_1", "cell": {"a": 10.01, "b": 5.963, "c": 5.267}, "sites": [["K", "4a", 0, 0.1541, 0], ["Ge", "8b", 0.1734, 0.3563, 0.4794], ["N", "4a", 0, 0.2991, 0.5126], ["N", "8b", 0.2356, 0.3819, 0.1431]]}}, "values": {"formation_energy_eV_per_atom": -0.265, "energy_above_hull_meV_per_atom": 0, "cohesive_energy_eV_per_atom": 4.09, "band_gap_eV": 2.29, "gap_is_direct": true, "least_direct_gap_eV": 2.29, "density_g_per_cm3": 4.8, "volume_Å3_per_atom": 13.05, "magnetic_order": "none", "dimensions_of_bonding": 3, "is_polar": true, "nearest_neighbours_Å": {"Ge–N": 1.78, "K–N": 2.7}, "neighbours": {"K": "10 N (5 at 2.70 to 2.83 and 5 at 3.19 to 3.26 Å), 2 K at 3.21 Å and 4 Ge (2 at 3.27 and 2 at 3.29 Å)", "Ge": "4 N (1 at 1.78, 1 at 1.88 and 2 at 1.89 Å) [GeN₄ tetrahedron, angles 105 to 116°]", "N1": "2 Ge at 1.78 Å (155° apart) and 4 K (3 at 2.70 to 2.83 and 1 at 3.26 Å)", "N2": "3 Ge (1 at 1.88 and 2 at 1.89 Å) and 3 K (1 at 2.82, 1 at 3.19 and 1 at 3.24 Å)"}, "shortest_distances_of_other_pairs_Å": {"Ge–Ge": 3.14}, "lowest_mixture_of_other_formulas": [{"formula": "Ge3N4", "space_group": "P6_3/m", "share_of_atoms": 0.538, "formation_energy_eV_per_atom": -0.164, "structure_is_from": "the Materials Project"}, {"formula": "KN3", "space_group": "I4/mcm", "share_of_atoms": 0.256, "formation_energy_eV_per_atom": -0.191, "structure_is_from": "the Materials Project"}, {"formula": "KGe", "space_group": "P-43n", "share_of_atoms": 0.205, "formation_energy_eV_per_atom": -0.29, "structure_is_from": "the Materials Project"}], "energy_above_that_mixture_meV_per_atom": -69}, "notes_on_the_results": {"notes": ["Through its 4 N, Ge shares corners with 7 Ge (Ge–N–Ge 113 to 155°). That count leaves out K.", "No moments survive from a start with parallel spins.", "The band gap is direct, at Γ."]}, "run_times": {"relaxation_and_ground_state": ["The learned potential PET-MAD, first guess at the structure, which DFT may not use (12 atoms): 8 s on 4 vCPUs (AMD EPYC).", "r²SCAN single point, 2 runs (12 atoms): 10 s (72 k-points, spin-polarised) and 21 s (240 k-points) on 4 vCPUs (Intel Xeon).", "r²SCAN relaxation (12 atoms, 72 k-points, 5 steps): 11 s on 4 vCPUs (Intel Xeon 6975P-C).", "r²SCAN single point with band energies, 2 runs (12 atoms, 72 k-points): 9 s (bands at 4 k-points) and 11 s (bands at 84 k-points) on 4 vCPUs.", "Together these used 4.7 vCPU-minutes."]}}